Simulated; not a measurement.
{"formula": "CaSe", "space_group": "P6_3/mmc", "property": "band gap", "method": {"name": "HSE06, without phonons or spin–orbit coupling, but for the values that name the coupling", "program": "dft", "known_error": "In our tests on 150 semiconductors to which it gave 1 to 4 eV, HSE06 missed the measured gap by 0.3 eV on average, and was up to about 1 eV too narrow in ionic ones."}, "notes": ["The change that spin–orbit coupling makes to the gap is from HSE06 made self-consistent with it.", "In our tests on 16 gaps under 4 eV, HSE06 with the coupling was 0.2 eV narrower than measured on average, and it can be 1 eV narrower in an ionic crystal."], "values": {"band_gap_eV": 3.18, "gap_type": "indirect", "valence_top_at": "Γ", "conduction_bottom_at": "M", "least_direct_gap_eV": 3.5, "least_direct_gap_at": "Γ", "band_gap_with_spin_orbit_eV": 3.03, "least_direct_gap_with_spin_orbit_eV": 3.35}, "measured": ["Measured on CaSe (NaCl type, Fm-3m): band gap 3.85 eV (single crystal, 2 K, indirect, X conduction band to Gamma valence band).", "Measured on CaSe (phase not stated): band gap 3.85 eV (2 K, indirect, X-Γ).", "Measured on CaSe (Fm-3m): smallest direct gap 4.9 eV.", "Measured on CaSe (NaCl structure, Fm-3m): smallest direct gap 4.9 eV (2 K, at X).", "Measured on CaSe (NaCl type, Fm-3m): smallest direct gap 4.9 eV (single crystal, 2 K, direct gap at X point)."], "structure": {"cell": {"a": 4.111, "c": 7.138}, "sites": [["Ca", "2a", 0, 0, 0], ["Se", "2c", "1/3", "2/3", 0.25]], "relaxed_in": "r²SCAN+rVV10", "starting_structure": "a calculated one from the Alexandria database"}, "ground_state": {"method": "r²SCAN+rVV10", "program": "dft", "energy_above_hull_meV_per_atom": 79, "band_gap_eV": 2.63, "magnetic_order": "none"}, "notes_on_the_results": {"notes": ["The remaining notes are on the crystal's structure and ground state.", "The crystal lies 79 meV per atom above another structure of this formula, a measured one (COD 9008607) in space group Fm-3m."]}, "run_times": {"this_property": ["HSE06 single point (4 atoms, 144 k-points): 9 s on 16 vCPUs (AMD EPYC).", "r²SCAN+SOC single point with band energies (4 atoms, 75 k-points, with a search for the band edges over many further k-points): 5 s on 16 vCPUs (AMD EPYC).", "HSE06+SOC single point (4 atoms, 144 k-points): 35 s on 16 vCPUs (AMD EPYC).", "r²SCAN single point, 2 runs (4 atoms): 5 s (144 k-points) and 7 s (486 k-points) on 4 vCPUs (AMD EPYC).", "r²SCAN single point with band energies, 2 runs (4 atoms, 144 k-points): 6 s (bands at 65 k-points) and 6 s (bands at 8 k-points) on 4 vCPUs (AMD EPYC).", "Together these used 15 vCPU-minutes."]}}